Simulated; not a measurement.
{"formula": "La2Ni2SbP", "space_group": "P-6m2", "property": "electric field gradients and quadrupole couplings", "method": {"name": "r²SCAN", "program": "our DFT code", "known_error": "In our tests on 74 crystals, 83 quadrupole couplings of various elements lay typically 10% from the measured ones, and within 25% four times in five, though small ones can be far off."}, "notes": ["The gradients are for atoms at rest. Vzz is the tensor's principal value of largest size. A coupling is the size of eQVzz/h, for the isotope's tabulated quadrupole moment Q (Stone, IAEA, INDC(NDS)-0833, 2021). A site's number counts its element's sites in the structure's order.", "Spin–orbit coupling is left out, which can move the gradients at and beside Sb. In our tests it moved some heavy elements' by next to nothing, and Bi's in Bi₂Se₃ by over half."], "caution": "Some of these results are doubtful; see the notes after them.", "values": {"sites": {"La": {"Vzz_1e21_V_per_m2": -3.19, "asymmetry": 0.0, "isotope": "139La", "quadrupole_coupling_size_MHz": 15.9, "highest_NQR_line_MHz": 3.41}, "Ni1": {"Vzz_1e21_V_per_m2": 6.64, "asymmetry": 0.0, "isotope": "61Ni", "quadrupole_coupling_size_MHz": 26.0, "highest_NQR_line_MHz": 13.0}, "Ni2": {"Vzz_1e21_V_per_m2": 4.42, "asymmetry": 0.0, "isotope": "61Ni", "quadrupole_coupling_size_MHz": 17.3, "highest_NQR_line_MHz": 8.65}, "Sb": {"Vzz_1e21_V_per_m2": 1.06, "asymmetry": 0.0, "Vzz_axis": "along c", "isotope": "121Sb", "quadrupole_coupling_size_MHz": 13.9, "highest_NQR_line_MHz": 4.18}, "P": {"Vzz_1e21_V_per_m2": -3.64, "asymmetry": 0.0}}}, "structure": {"cell": {"a": 4.204, "c": 8.474}, "sites": [["La", "2g", 0, 0, 0.2314], ["Ni", "1c", "1/3", "2/3", 0], ["Ni", "1f", "2/3", "1/3", 0.5], ["Sb", "1d", "1/3", "2/3", 0.5], ["P", "1e", "2/3", "1/3", 0]], "relaxed_in": "r²SCAN", "starting_structure": "a calculated one from the Open Quantum Materials Database"}, "ground_state": {"method": "r²SCAN", "program": "our DFT code", "energy_above_hull_meV_per_atom": 77, "magnetic_order": "none"}, "notes_on_the_results": {"notes": ["By Löwdin's projections, Sb's p orbital along the axis of Vzz holds 1.34 electrons, and the two across it 1.27 each on average. These counts move charge from anions to cations, so they compare only between sites with like neighbours, and to about 0.03 electron. In our tests an imbalance of under 0.2 electron followed the gradient poorly.", "The gradient at Ni1 and Ni2 is less sure than the known error says. In our repeats of gradients over 0.3 × 10²¹ V/m² that passed our other checks, our DFT code's and VASP's sizes differed by over a quarter at 17 of 48 sites of Ni and 12 of 44 of Ir, against 4% of all others.", "At La, Ni1, Ni2 and P, a coarser mesh of k-points may change the gradient by up to a quarter, or by 0.04 × 10²¹ V/m² where it is small."]}, "run_times": {"this_property": ["Our DFT code, r²SCAN single point with electric field gradients, 2 runs (6 atoms): 39 s (1,800 k-points) and 83 s (3,630 k-points) on 4 vCPUs (AMD EPYC).", "Our DFT code, r²SCAN single point (6 atoms, 864 k-points): 37 s on 4 vCPUs (AMD EPYC).", "Together these used 11 vCPU-minutes."]}}